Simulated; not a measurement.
{"formula": "Sr3Te4O11", "space_group": "P-1", "property": "Bader charges", "method": {"name": "r²SCAN, with Bader's analysis of the density", "program": "our DFT code", "known_error": "In our tests on over 100 crystals, our DFT code's and VASP's mean charges of an element differed by 0.01 e in the median, and by about 0.3 e at most, in perchlorates, where our DFT code's match a calculation with all the electrons."}, "notes": ["Sites are numbered by element in the order of the structure's list, and are given only where an element's atoms differ by 0.05 e or more.", "A Bader charge is not an oxidation state: in a salt it's usually smaller, and in an alloy it also counts how the atoms share the space.", "Our own script averages the atoms' charges, and gives any maximum of the density on a bond between two like atoms of a non-metal or metalloid to those atoms.", "The values leave out spin–orbit coupling.", "The remaining notes are on the crystal's structure and ground state.", "A measured crystal that otherwise matches it is reported with a distortion to a lower symmetry, which the calculated one lacks.", "The gap in r²SCAN is typically 20 to 30% too narrow, by our tests."], "values": {"mean_charges_e": {"Sr": 1.68, "Te": 2.29, "O": -1.29}, "charges_of_unlike_sites_e": {"Te1": 2.32, "Te2": 2.24, "Te3": 2.31, "Te4": 2.28}, "mean_basin_volumes_Å3": {"Sr": 16.9, "Te": 19.9, "O": 15.6}}, "structure": {"cell": {"a": 7.538, "b": 9.309, "c": 9.587, "alpha": 97.95, "beta": 109.67, "gamma": 101.83}, "sites": [["Sr", "2i", 0.1367, 0.4201, 0.1778], ["Sr", "2i", 0.2956, 0.5413, 0.6155], ["Sr", "2i", 0.3093, 0.0316, 0.1189], ["Te", "2i", 0.0139, 0.7521, 0.2736], ["Te", "2i", 0.0769, 0.8592, 0.7005], ["Te", "2i", 0.4596, 0.196, 0.547], ["Te", "2i", 0.4966, 0.6899, 0.0393], ["O", "2i", 0.0084, 0.9363, 0.8595], ["O", "2i", 0.0261, 0.649, 0.0989], ["O", "2i", 0.0474, 0.605, 0.3857], ["O", "2i", 0.1679, 0.2853, 0.4055], ["O", "2i", 0.1989, 0.7254, 0.7984], ["O", "2i", 0.2976, 0.3592, 0.8088], ["O", "2i", 0.3085, 0.8617, 0.3331], ["O", "2i", 0.3968, 0.3185, 0.1101], ["O", "2i", 0.4296, 0.1014, 0.8945], ["O", "2i", 0.4396, 0.597, 0.3732], ["O", "2i", 0.4795, 0.8091, 0.6243]], "relaxed_in": "r²SCAN", "starting_structure": "a measured one from the Crystallography Open Database"}, "ground_state": {"method": "r²SCAN", "program": "our DFT code", "energy_above_hull_meV_per_atom": 0, "magnetic_order": "none"}, "notes_on_the_results": {"notes": ["The remaining notes are on the crystal's structure and ground state.", "The crystal's relaxation began in space group P1 with 36 atoms in the primitive cell, and ended within 0.03 Å of the higher symmetry of space group P-1."]}, "run_times": {"this_property": ["Our DFT code, r²SCAN single point with Bader charges (36 atoms, 72 k-points): 42 s on 16 vCPUs (AMD EPYC)."]}}